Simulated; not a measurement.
{"material": "amorphous SiO₂/largely crystalline HfO₂ with an oxide layer of 50% Dy and 50% Sr", "family": "dipole layers between amorphous silica and largely crystalline hafnia", "design": {"dopant": "Dy", "codopant": "Sr", "share": 50}, "added_cations_1e14_per_cm2": {"Dy": 3.63, "Sr": 3.63}, "method": "Learned potentials made this structure. NEP89 quenched the two films, and PET-MAD relaxed them, and then, with every mass set to 25 u, melted the middle of the stack at 5000 K, held it at 3200 K for 4.5 ps, cooled it to 1400 K in 9 ps and then to 100 K, and relaxed it. r²SCAN in our DFT code at 500 eV (PAW, Γ point, dipole correction) then relaxed it for up to 12 steps, towards 0.12 eV/Å. Atoms tagged 0 stayed where the potentials put them, and those tagged 2 moved as one body. The undoped stacks' and crystalline oxides' values were calculated beforehand in our DFT code, with the same PAW files. A threshold shift is the vacuum step of a blank, which is the same stack with a layer of HfO₂, less this stack's. The learned potential is poor for open 4f shells, so it melted Y in place of Dy, and only the DFT relaxation tells the two apart. There Dy is trivalent, with its 4f electrons held in the core, so their levels are left out of the gap.", "check_against_measurements": "This method missed its check: for six elements, differences between mean shifts were 0.32 V off, where 0.25 was allowed and predicting no change gives 0.44. That supports a large change's direction, and not its size. The other quantities are unchecked. Measured with Dy alone, in other stacks: about −0.25 V from a 1 nm cap, of which an unknown share reached the interface (Van Elshocht et al., Journal of Vacuum Science and Technology B 27, 209, 2009). Measured with Sr alone, in other stacks: the most negative of five caps of unknown dose (Kirsch et al., Applied Physics Letters, 2008), whose shifts were 0.25 to 0.6 V in size (Sivasubramani et al., VLSI Symposium 2007).", "limits": "There is no silicon channel, gate metal or fixed charge, and the layer was put at the interface by hand. The potentials have no explicit long-range electrostatics. PET-MAD's energies favour large dipoles more than r²SCAN's do, so it probably exaggerates differences between layers. The slab's free faces can set its gap. The melt's height is fixed by an assumed volume for each oxide, which the added thickness mostly repeats.", "note": "This is one small glass. Its step scatters from glass to glass by 0.6 to 1.2 V, depending on the layer, so only the mean of many is a prediction. A state's shares are as our DFT code divides it among the atoms, and another division would give other shares.", "caution": "Some of these results are doubtful; see the notes after them.", "zero_of_the_shifts": "The blank only adds HfO₂ to HfO₂, which should shift nothing, yet its vacuum step lies 0.26 ± 0.05 V from that of the stack with no layer, for an unknown cause. So the zero of these shifts is unsure by about that much, and those from the blank were mostly more negative than the measured ones.", "threshold_shift_of_all_cells_V": {"mean": -0.905, "standard_error": 0.085, "cells": 127, "mean_from_the_stack_with_no_layer": -0.65}, "r2SCAN": {"vacuum_step_hafnia_less_silica_eV": -1.045, "slab_gap_eV": 4.012, "highest_filled_state_shares": {"O": 0.96, "Si": 0.01, "Hf": 0.02, "Dy": 0.01, "Sr": 0.0}, "lowest_empty_state_shares": {"O": 0.41, "Si": 0.0, "Hf": 0.58, "Dy": 0.0, "Sr": 0.0}, "threshold_shift_V": 0.077, "largest_force_left_eV_per_angstrom": 0.089, "dopants": {"Dy": {"effective_coordination_number": 5.22, "oxygen_bond_angstrom": 2.277, "share_of_its_oxygens_on_Si": 0.55, "share_of_its_oxygens_on_Hf": 0.59}, "Sr": {"effective_coordination_number": 6.01, "oxygen_bond_angstrom": 2.597, "share_of_its_oxygens_on_Si": 0.71, "share_of_its_oxygens_on_Hf": 0.5}}, "Si_O_Si_bridges": 38, "oxygens_on_one_Si": 20, "O_O_bonds": 0}, "structure_from_the_learned_potentials": {"cell_angstrom": [10.5, 10.5, 29.0], "elements": "O O O Si O O Si O O Si Si Si O O Si Si O Si O Si O Si Si Si O O Si O Si O O O Si Si O O Si O O Si O O Si O O O O O O O O O O Si O Si Si O O Si O O O O O O O O Si O O O O Hf Hf O O O O O O O O Hf Hf O O Hf O O O Hf O O O O Hf Hf O O O O Hf O Hf O O O Hf O Hf Hf O O O O O Hf Hf Hf O O O Hf Hf O O Hf O Hf O O O Hf O Hf O O O O Hf O Hf O Dy Dy Dy O Sr O O O O Sr O Sr Sr O O O O Dy", "tags": "011011110011110001000010000011011101011110111101000011001110011110001010212112212221211212111111112222111222212212111221122122111222221121122211111111111111111111", "positions_angstrom": [[9.99, 1.163, 5.275], [8.226, 1.408, 10.134], [6.046, 0.013, 10.859], [6.334, 0.602, 7.065], [10.457, 8.402, 9.209], [7.312, 2.541, 12.368], [8.319, 2.665, 11.148], [9.356, 7.386, 14.482], [8.33, 4.993, 7.768], [7.31, 4.896, 9.032], [0.684, 1.651, 11.325], [3.785, 7.491, 9.269], [10.425, 9.939, 14.447], [1.728, 1.542, 12.601], [10.016, 8.405, 7.656], [2.273, 7.023, 6.885], [2.165, 5.665, 5.987], [7.45, 3.158, 16.426], [5.89, 4.426, 8.352], [10.462, 2.546, 6.065], [2.137, 4.033, 8.057], [7.879, 7.685, 5.842], [2.209, 5.385, 13.6], [8.198, 4.75, 6.151], [9.816, 9.944, 7.155], [5.176, 10.099, 6.513], [4.969, 8.501, 6.735], [7.59, 0.715, 6.047], [6.648, 9.146, 14.654], [6.992, 6.169, 10.012], [8.616, 7.689, 7.28], [0.318, 4.665, 9.603], [2.69, 2.582, 13.546], [9.584, 8.815, 15.168], [2.608, 6.528, 8.41], [7.977, 3.909, 10.148], [9.007, 10.452, 5.83], [3.582, 5.442, 14.625], [2.763, 8.282, 10.18], [7.391, 0.074, 9.973], [6.015, 7.99, 11.401], [3.49, 7.952, 6.291], [5.75, 6.418, 11.086], [8.047, 4.284, 17.509], [8.419, 9.374, 10.458], [4.265, 9.582, 12.716], [8.546, 9.016, 5.078], [4.252, 2.206, 13.537], [6.987, 0.029, 8.43], [0.841, 7.789, 6.935], [8.214, 6.169, 5.308], [1.482, 3.083, 5.704], [4.405, 6.282, 10.208], [5.643, 9.455, 12.026], [6.249, 7.796, 5.997], [5.566, 3.624, 6.953], [0.84, 3.332, 8.821], [5.938, 5.673, 12.506], [0.301, 0.059, 11.018], [2.477, 4.132, 6.472], [10.492, 2.224, 7.647], [5.58, 10.236, 15.162], [5.541, 5.982, 16.615], [10.402, 8.001, 11.608], [8.0, 9.353, 15.561], [5.664, 2.043, 7.265], [4.088, 3.887, 6.324], [4.992, 8.235, 8.324], [10.042, 9.201, 10.597], [6.736, 4.058, 5.904], [9.878, 2.56, 11.678], [9.41, 3.754, 5.721], [3.575, 0.39, 21.908], [8.186, 9.213, 17.914], [2.162, 5.647, 22.393], [2.352, 5.306, 20.304], [6.33, 9.81, 17.727], [8.783, 2.148, 23.872], [8.785, 9.144, 23.874], [2.513, 9.114, 20.283], [1.047, 0.397, 22.107], [6.298, 3.898, 22.108], [0.725, 9.148, 23.919], [4.212, 4.135, 19.866], [10.079, 0.396, 23.5], [6.456, 2.136, 17.192], [3.137, 3.966, 18.203], [2.163, 9.147, 22.393], [2.093, 2.3, 20.294], [8.784, 5.648, 23.875], [5.04, 9.966, 19.935], [8.371, 3.805, 19.688], [4.107, 0.844, 17.86], [10.024, 8.591, 16.728], [7.634, 5.681, 20.298], [0.699, 3.731, 17.285], [4.29, 8.166, 19.982], [4.333, 9.782, 16.734], [8.826, 7.391, 21.915], [3.533, 9.144, 23.866], [8.827, 0.392, 21.916], [0.724, 2.148, 23.92], [9.156, 7.174, 19.906], [3.824, 8.327, 18.057], [2.27, 4.591, 16.416], [6.299, 0.399, 22.107], [3.573, 3.894, 21.909], [1.045, 3.897, 22.105], [4.826, 7.397, 23.494], [10.046, 5.331, 19.462], [7.415, 9.148, 22.4], [2.161, 2.148, 22.392], [8.105, 7.066, 18.075], [5.972, 2.147, 23.921], [4.944, 6.245, 19.597], [8.495, 2.356, 15.535], [2.408, 4.007, 12.756], [4.826, 0.396, 23.493], [10.079, 3.896, 23.499], [6.091, 1.127, 18.898], [4.665, 2.118, 19.958], [1.048, 7.396, 22.106], [6.3, 7.398, 22.109], [1.124, 3.991, 19.285], [4.826, 3.896, 23.494], [5.973, 5.646, 23.922], [1.091, 5.277, 14.749], [5.558, 5.665, 14.672], [6.515, 3.924, 15.191], [7.413, 2.148, 22.399], [3.531, 2.145, 23.863], [3.533, 5.648, 23.864], [0.726, 5.646, 23.919], [10.078, 7.396, 23.499], [8.929, 0.483, 18.127], [6.445, 5.838, 18.332], [3.575, 7.392, 21.908], [7.486, 2.035, 20.215], [7.849, 8.9, 20.023], [8.824, 3.895, 21.916], [7.414, 5.648, 22.401], [5.973, 9.149, 23.921], [3.136, 0.628, 19.656], [2.57, 9.468, 15.965], [1.293, 6.524, 10.483], [6.266, 1.869, 14.041], [1.544, 8.48, 17.786], [2.178, 2.736, 15.09], [0.23, 1.395, 16.185], [1.317, 2.236, 9.951], [2.08, 6.584, 12.554], [6.124, 4.037, 19.101], [6.269, 7.583, 14.538], [2.003, 9.203, 13.242], [1.44, 0.297, 18.552], [9.816, 5.837, 16.408], [8.251, 7.276, 12.459], [10.046, 2.709, 19.627], [1.643, 6.29, 17.221], [10.344, 8.608, 19.307], [6.953, 9.658, 13.113], [10.139, 0.466, 19.862]]}, "structure_after_r2SCAN": {"cell_angstrom": [10.5, 10.5, 29.0], "elements": "O O O Si O O Si O O Si Si Si O O Si Si O Si O Si O Si Si Si O O Si O Si O O O Si Si O O Si O O Si O O Si O O O O O O O O O O Si O Si Si O O Si O O O O O O O O Si O O O O Hf Hf O O O O O O O O Hf Hf O O Hf O O O Hf O O O O Hf Hf O O O O Hf O Hf O O O Hf O Hf Hf O O O O O Hf Hf Hf O O O Hf Hf O O Hf O Hf O O O Hf O Hf O O O O Hf O Hf O Dy Dy Dy O Sr O O O O Sr O Sr Sr O O O O Dy", "tags": "011011110011110001000010000011011101011110111101000011001110011110001010212112212221211212111111112222111222212212111221122122111222221121122211111111111111111111", "positions_angstrom": [[9.99, 1.163, 5.275], [8.156, 1.419, 10.164], [5.899, 0.065, 10.767], [6.334, 0.602, 7.065], [10.401, 8.42, 9.214], [7.241, 2.601, 12.352], [8.265, 2.687, 11.156], [9.074, 7.449, 14.346], [8.33, 4.993, 7.768], [7.31, 4.896, 9.032], [0.61, 1.677, 11.288], [3.765, 7.503, 9.248], [10.099, 10.025, 14.244], [1.636, 1.514, 12.558], [10.016, 8.405, 7.656], [2.273, 7.023, 6.885], [2.165, 5.665, 5.987], [7.141, 3.22, 16.273], [5.89, 4.426, 8.352], [10.462, 2.546, 6.065], [2.137, 4.033, 8.057], [7.879, 7.685, 5.842], [1.971, 5.388, 13.438], [8.198, 4.75, 6.151], [9.816, 9.944, 7.155], [5.176, 10.099, 6.513], [4.969, 8.501, 6.735], [7.59, 0.715, 6.047], [6.356, 9.194, 14.499], [6.967, 6.186, 9.983], [8.616, 7.689, 7.28], [0.262, 4.706, 9.527], [2.544, 2.626, 13.451], [9.286, 8.899, 14.994], [2.608, 6.528, 8.41], [7.971, 3.93, 10.148], [9.007, 10.452, 5.83], [3.308, 5.464, 14.483], [2.732, 8.315, 10.12], [7.302, 0.101, 9.982], [5.878, 8.025, 11.255], [3.49, 7.952, 6.291], [5.676, 6.432, 11.004], [7.742, 4.342, 17.337], [8.322, 9.386, 10.46], [4.068, 9.577, 12.565], [8.546, 9.016, 5.078], [4.113, 2.312, 13.446], [6.987, 0.029, 8.43], [0.841, 7.789, 6.935], [8.214, 6.169, 5.308], [1.482, 3.083, 5.704], [4.348, 6.247, 10.135], [5.451, 9.476, 11.887], [6.249, 7.796, 5.997], [5.566, 3.624, 6.953], [0.816, 3.361, 8.805], [5.844, 5.714, 12.43], [0.207, 0.104, 10.946], [2.477, 4.132, 6.472], [10.492, 2.224, 7.647], [5.301, 10.313, 14.973], [5.209, 6.043, 16.454], [10.321, 8.056, 11.59], [7.703, 9.407, 15.405], [5.664, 2.043, 7.265], [4.088, 3.887, 6.324], [4.992, 8.235, 8.324], [9.947, 9.243, 10.583], [6.736, 4.058, 5.904], [9.822, 2.589, 11.678], [9.41, 3.754, 5.721], [3.211, 0.447, 21.669], [7.856, 9.254, 17.704], [1.799, 5.704, 22.154], [2.004, 5.361, 20.074], [5.988, 9.828, 17.511], [8.42, 2.205, 23.633], [8.422, 9.201, 23.634], [2.146, 9.166, 20.028], [0.684, 0.454, 21.868], [5.935, 3.955, 21.869], [0.362, 9.205, 23.68], [3.877, 4.182, 19.648], [9.716, 0.453, 23.261], [6.131, 2.184, 16.996], [2.802, 4.015, 17.998], [1.8, 9.203, 22.154], [1.738, 2.354, 20.06], [8.421, 5.705, 23.636], [4.681, 10.009, 19.718], [8.036, 3.847, 19.48], [3.769, 0.858, 17.626], [9.736, 8.69, 16.545], [7.29, 5.746, 20.07], [0.373, 3.822, 17.056], [3.928, 8.215, 19.753], [4.02, 9.809, 16.501], [8.463, 7.448, 21.676], [3.17, 9.201, 23.627], [8.464, 0.449, 21.677], [0.361, 2.204, 23.681], [8.83, 7.224, 19.686], [3.494, 8.372, 17.83], [1.987, 4.662, 16.23], [5.936, 0.456, 21.868], [3.21, 3.951, 21.67], [0.682, 3.954, 21.866], [4.463, 7.454, 23.255], [9.709, 5.385, 19.266], [7.051, 9.205, 22.161], [1.798, 2.205, 22.153], [7.804, 7.116, 17.85], [5.609, 2.204, 23.682], [4.598, 6.302, 19.394], [8.169, 2.392, 15.381], [2.198, 4.009, 12.607], [4.463, 0.453, 23.254], [9.716, 3.953, 23.26], [5.762, 1.146, 18.683], [4.32, 2.163, 19.704], [0.685, 7.453, 21.867], [5.936, 7.455, 21.87], [0.774, 4.047, 19.058], [4.463, 3.953, 23.254], [5.61, 5.703, 23.682], [0.8, 5.284, 14.533], [5.28, 5.713, 14.526], [6.244, 3.996, 15.051], [7.05, 2.205, 22.16], [3.168, 2.202, 23.624], [3.17, 5.705, 23.625], [0.363, 5.702, 23.68], [9.715, 7.453, 23.26], [8.532, 0.543, 17.949], [6.123, 5.898, 18.158], [3.212, 7.449, 21.669], [7.129, 2.093, 19.991], [7.477, 8.936, 19.803], [8.46, 3.952, 21.677], [7.05, 5.704, 22.162], [5.61, 9.206, 23.682], [2.785, 0.692, 19.41], [2.26, 9.494, 15.722], [1.201, 6.603, 10.387], [6.114, 1.889, 13.959], [1.222, 8.554, 17.593], [1.981, 2.801, 14.969], [-0.062, 1.475, 15.989], [1.275, 2.276, 9.944], [1.931, 6.61, 12.419], [5.775, 4.097, 18.878], [5.918, 7.655, 14.437], [1.794, 9.254, 13.171], [1.088, 0.371, 18.304], [9.524, 5.892, 16.224], [8.139, 7.288, 12.28], [9.701, 2.759, 19.371], [1.329, 6.37, 17.008], [9.986, 8.684, 19.098], [6.746, 9.68, 12.982], [9.797, 0.526, 19.64]]}, "notes_on_the_results": {"known_limit": "Where our DFT code holds a lanthanide's 4f shell in the core, it uses pslibrary's PAW files with an added f projector. That projector was set by agreement with VASP, so a repeat in VASP isn't wholly independent. "}, "run_times": ["melt and quench of 2 cells with the learned potential PET-MAD, 64 runs (162 atoms): 2,756 to 5,917 s each on 4 vCPUs (AMD EPYC, Intel Xeon).", "r²SCAN relaxation in our DFT code, 128 runs (162 atoms): 117 to 657 s each on 16 vCPUs (AMD EPYC, Intel Xeon).", "HSE06 single point in our DFT code, 3 runs (162 atoms): 577 to 1,061 s each on 16 vCPUs (AMD EPYC, Intel Xeon)."]}